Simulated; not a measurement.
{"formula": "Mg3Ga3Sn", "space_group": "Cmmm", "property": "Bader charges", "method": {"name": "r²SCAN, with Bader's analysis of the density", "program": "our DFT code", "known_error": "In our tests on over 100 crystals, our DFT code's and VASP's mean charges of an element differed by 0.01 e in the median, and by about 0.3 e at most, in perchlorates, where our DFT code's match a calculation with all the electrons."}, "notes": ["Sites are numbered by element in the order of the structure's list, and are given only where an element's atoms differ by 0.05 e or more.", "A Bader charge is not an oxidation state: in a salt it's usually smaller, and in an alloy it also counts how the atoms share the space.", "Our own script averages the atoms' charges, and gives any maximum of the density on a bond between two like atoms of a non-metal or metalloid to those atoms.", "Electrons between the atoms, as in an electride, count as an atom's unless the density has a maximum there.", "The values leave out spin–orbit coupling.", "The remaining notes are on the crystal's structure and ground state.", "r²SCAN puts grey tin, the reference for Sn, about 0.1 eV per atom too far below white tin, the metal (against the real difference in Mehl et al., arXiv:2010.07168). So a metal's formation energy can be about 0.1 eV too high for each Sn atom, as our fit to measured intermetallics also finds, with a wide scatter. That changes its energy above the hull only where elemental Sn is a competing phase."], "values": {"mean_charges_e": {"Mg": 1.53, "Ga": -1.01, "Sn": -1.54}, "charges_of_unlike_sites_e": {"Ga1": -0.59, "Ga2": -1.63, "Ga3": -0.82}, "mean_basin_volumes_Å3": {"Mg": 7.0, "Ga": 28.2, "Sn": 37.8}}, "structure": {"cell": {"a": 9.513, "b": 9.41, "c": 6.406}, "sites": [["Mg", "4k", 0, 0, 0.2462], ["Mg", "8m", 0.25, 0.25, 0.2343], ["Ga", "4g", 0.347, 0, 0], ["Ga", "4i", 0, 0.257, 0], ["Ga", "4j", 0, 0.2734, 0.5], ["Sn", "4h", 0.2788, 0, 0.5]], "relaxed_in": "r²SCAN", "starting_structure": "a calculated one from the Alexandria database"}, "ground_state": {"method": "r²SCAN", "program": "our DFT code", "energy_above_hull_meV_per_atom": 121, "magnetic_order": "none"}, "run_times": {"this_property": ["Our DFT code, r²SCAN single point with Bader charges (14 atoms, 320 k-points): 7 s on 16 vCPUs (AMD EPYC)."]}}